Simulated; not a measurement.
{"series": "AlN with 20 Sc on cation sites, in a cell of 48 formula units, as a film", "what_changes": "the strain", "about": "These values are gathered from the members' own records, and the series may have further members that aren't given here. A pair of members is compared in the methods that have both. The methods disagree on it if two put it in opposite orders, each by more than any stated margin, and it's otherwise too close to tell if one is within that margin. Signs are counted likewise. A percentage is null where the mean size is within the margin. Agreement between methods doesn't show that they're right.", "quantities": [{"quantity": "the wurtzite phase's gap, in eV", "methods_and_checks": ["DFT, from structures that the learned potential PET-MAD proposed. Each semilocal functional has its own relaxations, and any other method is a single point on those of r²SCAN+rVV10. A film is a bulk cell, strained from its own composition's stress-free wurtzite phase. The gap counts a defect's level. The nearest checks against measurements follow. The HSE06 gap, against AlScN, AlBN, AlYN and ZnMgO films: 12% off on 13 values (mark 10%); the changes are 39% off; 7 of 8 go the right way. This missed our marks."], "members": [{"member": "-3%", "r²SCAN+rVV10": 3.8, "r²SCAN": 3.82, "PBEsol": 3.37, "LDA": 3.34, "HSE06": 4.72}, {"member": "-2%", "r²SCAN+rVV10": 3.79, "r²SCAN": 3.81, "PBEsol": 3.36, "LDA": 3.32, "HSE06": 4.72}, {"member": "-1%", "r²SCAN+rVV10": 3.74, "r²SCAN": 3.78, "PBEsol": 3.29, "LDA": 3.18, "HSE06": 4.66}, {"member": "0%", "r²SCAN+rVV10": 3.56, "r²SCAN": 3.64, "PBEsol": 3.01, "LDA": 2.82, "HSE06": 4.43}, {"member": "1%", "r²SCAN+rVV10": 3.22, "r²SCAN": 3.34, "PBEsol": 2.6, "LDA": 2.35, "HSE06": 4.07}, {"member": "2%", "r²SCAN+rVV10": 2.82, "r²SCAN": 2.96, "PBEsol": 2.14, "LDA": 1.88, "HSE06": 3.66}, {"member": "3%", "note": "The wurtzite phase isn't kept in LDA.", "r²SCAN+rVV10": 2.42, "r²SCAN": 2.57, "PBEsol": 1.65, "HSE06": 3.25}], "agreement": {"margin": 0.03, "all methods": {"on_each_member's_sign": {"agree": 7, "disagree": 0}, "on_each_pair's_order": {"agree": 19, "disagree": 0, "too_close_to_tell": 2}}, "r²SCAN against r²SCAN+rVV10": {"on_each_member's_sign": {"agree": 7, "disagree": 0}, "on_each_pair's_order": {"agree": 19, "disagree": 0, "too_close_to_tell": 2}, "mean_difference": 0.0814, "mean_absolute_difference_as_percent_of_the_mean_size": 2.4, "mean_absolute_difference_in_changes_between_members_as_percent_of_their_mean_size": 10.8}, "PBEsol against r²SCAN+rVV10": {"on_each_member's_sign": {"agree": 7, "disagree": 0}, "on_each_pair's_order": {"agree": 20, "disagree": 0, "too_close_to_tell": 1}, "mean_difference": -0.561, "mean_absolute_difference_as_percent_of_the_mean_size": 16.8, "mean_absolute_difference_in_changes_between_members_as_percent_of_their_mean_size": 25.6}, "HSE06 against r²SCAN+rVV10": {"on_each_member's_sign": {"agree": 7, "disagree": 0}, "on_each_pair's_order": {"agree": 20, "disagree": 0, "too_close_to_tell": 1}, "mean_difference": 0.88, "mean_absolute_difference_as_percent_of_the_mean_size": 26.4, "mean_absolute_difference_in_changes_between_members_as_percent_of_their_mean_size": 8.0}, "LDA against r²SCAN+rVV10": {"on_each_member's_sign": {"agree": 6, "disagree": 0}, "on_each_pair's_order": {"agree": 14, "disagree": 0, "too_close_to_tell": 1}, "mean_difference": -0.673, "mean_absolute_difference_as_percent_of_the_mean_size": 19.3, "mean_absolute_difference_in_changes_between_members_as_percent_of_their_mean_size": 55.7}}}, {"quantity": "the barrier to uniform reversal by the layered hexagonal structure, in meV per formula unit", "methods_and_checks": ["DFT, from structures that the learned potential PET-MAD proposed. Each semilocal functional has its own relaxations, and any other method is a single point on those of r²SCAN+rVV10. A film is a bulk cell, strained from its own composition's stress-free wurtzite phase. A barrier is its top over the starting state, so it leaves out the larger climb from any lower structure on the way. Barriers have no measured values. The nearest checks against measurements follow, for r²SCAN+rVV10. The steepest slope of a uniform reversal's energy against its polarisation, in stress-free cells, against alloy films' coercive fields: 4.0 times as large on 9 values (mark 50%). This missed our marks. In clamped AlScN it's 6 times. Films switch by nuclei and moving walls. That slope's relative changes, against those of coercive fields: the changes are 39% off; 12 of 14 go the right way. This met our marks."], "members": [{"member": "-3%", "r²SCAN+rVV10": 398.2, "r²SCAN": 417.3, "PBEsol": 337.2, "LDA": 314.0, "HSE06": 394.6}, {"member": "-2%", "r²SCAN+rVV10": 311.7, "r²SCAN": 331.0, "PBEsol": 254.7, "LDA": 231.1, "HSE06": 309.5}, {"member": "-1%", "r²SCAN+rVV10": 235.6, "r²SCAN": 254.7, "PBEsol": 183.0, "LDA": 160.0, "HSE06": 234.5}, {"member": "0%", "r²SCAN+rVV10": 169.7, "r²SCAN": 187.9, "PBEsol": 122.0, "LDA": 100.6, "HSE06": 169.2}, {"member": "1%", "r²SCAN+rVV10": 113.5, "r²SCAN": 130.3, "PBEsol": 71.4, "LDA": 52.7, "HSE06": 113.4}, {"member": "2%", "r²SCAN+rVV10": 66.8, "r²SCAN": 81.7, "PBEsol": 31.6, "LDA": 16.7, "HSE06": 66.9}, {"member": "3%", "note": "The wurtzite phase isn't kept in LDA. Its own record lists a doubt. In PBEsol the band by the layered hexagonal structure settled on another way than in r²SCAN+rVV10, so its top (3.6 meV per formula unit) isn't counted as this route's barrier.", "r²SCAN+rVV10": 29.5, "r²SCAN": 41.8, "HSE06": 29.9}], "agreement": {"margin": 2.0, "all methods": {"on_each_member's_sign": {"agree": 7, "disagree": 0}, "on_each_pair's_order": {"agree": 21, "disagree": 0}}, "r²SCAN against r²SCAN+rVV10": {"on_each_member's_sign": {"agree": 7, "disagree": 0}, "on_each_pair's_order": {"agree": 21, "disagree": 0}, "mean_difference": 17.1, "mean_absolute_difference_as_percent_of_the_mean_size": 9.0, "mean_absolute_difference_in_changes_between_members_as_percent_of_their_mean_size": 1.8}, "HSE06 against r²SCAN+rVV10": {"on_each_member's_sign": {"agree": 7, "disagree": 0}, "on_each_pair's_order": {"agree": 21, "disagree": 0}, "mean_difference": -1.0, "mean_absolute_difference_as_percent_of_the_mean_size": 0.6, "mean_absolute_difference_in_changes_between_members_as_percent_of_their_mean_size": 1.0}, "PBEsol against r²SCAN+rVV10": {"on_each_member's_sign": {"agree": 6, "disagree": 0}, "on_each_pair's_order": {"agree": 15, "disagree": 0}, "mean_difference": -49.3, "mean_absolute_difference_as_percent_of_the_mean_size": 22.8, "mean_absolute_difference_in_changes_between_members_as_percent_of_their_mean_size": 7.7}, "LDA against r²SCAN+rVV10": {"on_each_member's_sign": {"agree": 6, "disagree": 0}, "on_each_pair's_order": {"agree": 15, "disagree": 0}, "mean_difference": -70.1, "mean_absolute_difference_as_percent_of_the_mean_size": 32.5, "mean_absolute_difference_in_changes_between_members_as_percent_of_their_mean_size": 10.2}}}, {"quantity": "the barrier on the lowest free path found, in meV per formula unit", "methods_and_checks": ["DFT, from structures that the learned potential PET-MAD proposed. Each semilocal functional has its own relaxations, and any other method is a single point on those of r²SCAN+rVV10. A film is a bulk cell, strained from its own composition's stress-free wurtzite phase. A barrier is its top over the starting state, so it leaves out the larger climb from any lower structure on the way. On a free path the rows of atoms needn't reverse in step, so its barrier depends on the cell's size. The main method is r²SCAN+rVV10. The other methods have only the saddle that is highest in the main one. Barriers have no measured values. The nearest checks against measurements follow, for r²SCAN+rVV10. The steepest slope of a uniform reversal's energy against its polarisation, in stress-free cells, against alloy films' coercive fields: 4.0 times as large on 9 values (mark 50%). This missed our marks. In clamped AlScN it's 6 times. Films switch by nuclei and moving walls. That slope's relative changes, against those of coercive fields: the changes are 39% off; 12 of 14 go the right way. This met our marks."], "members": [{"member": "-3%", "r²SCAN+rVV10": 67.9, "r²SCAN": 62.3, "PBEsol": 65.9, "LDA": 70.6, "HSE06": 59.6}, {"member": "-2%", "r²SCAN+rVV10": 68.3, "r²SCAN": 67.1, "PBEsol": 62.1, "LDA": 61.7, "HSE06": 64.5}, {"member": "-1%", "r²SCAN+rVV10": 61.8, "r²SCAN": 58.9, "PBEsol": 58.6, "LDA": 58.8, "HSE06": 57.3}, {"member": "0%", "r²SCAN+rVV10": 56.4, "r²SCAN": 55.3, "PBEsol": 51.8, "LDA": 49.5, "HSE06": 53.3}, {"member": "1%", "r²SCAN+rVV10": 45.0, "r²SCAN": 46.2, "PBEsol": 37.4, "LDA": 32.6, "HSE06": 43.3}, {"member": "2%", "r²SCAN+rVV10": 33.8, "r²SCAN": 36.1, "PBEsol": 23.9, "LDA": 15.2, "HSE06": 32.5}, {"member": "3%", "note": "The wurtzite phase isn't kept in LDA. Its own record lists a doubt. In PBEsol no saddle was found near the free path's top, so it has no value there.", "r²SCAN+rVV10": 23.0, "r²SCAN": 25.9, "HSE06": 22.4}], "agreement": {"margin": 2.0, "all methods": {"on_each_member's_sign": {"agree": 7, "disagree": 0}, "on_each_pair's_order": {"agree": 20, "disagree": 1}}, "r²SCAN against r²SCAN+rVV10": {"on_each_member's_sign": {"agree": 7, "disagree": 0}, "on_each_pair's_order": {"agree": 20, "disagree": 0, "too_close_to_tell": 1}, "mean_difference": -0.629, "mean_absolute_difference_as_percent_of_the_mean_size": 4.8, "mean_absolute_difference_in_changes_between_members_as_percent_of_their_mean_size": 17.3}, "HSE06 against r²SCAN+rVV10": {"on_each_member's_sign": {"agree": 7, "disagree": 0}, "on_each_pair's_order": {"agree": 20, "disagree": 0, "too_close_to_tell": 1}, "mean_difference": -3.33, "mean_absolute_difference_as_percent_of_the_mean_size": 6.5, "mean_absolute_difference_in_changes_between_members_as_percent_of_their_mean_size": 14.3}, "PBEsol against r²SCAN+rVV10": {"on_each_member's_sign": {"agree": 6, "disagree": 0}, "on_each_pair's_order": {"agree": 14, "disagree": 0, "too_close_to_tell": 1}, "mean_difference": -5.58, "mean_absolute_difference_as_percent_of_the_mean_size": 10.1, "mean_absolute_difference_in_changes_between_members_as_percent_of_their_mean_size": 22.0}, "LDA against r²SCAN+rVV10": {"on_each_member's_sign": {"agree": 6, "disagree": 0}, "on_each_pair's_order": {"agree": 14, "disagree": 0, "too_close_to_tell": 1}, "mean_difference": -7.47, "mean_absolute_difference_as_percent_of_the_mean_size": 15.1, "mean_absolute_difference_in_changes_between_members_as_percent_of_their_mean_size": 54.7}}}, {"quantity": "the polarisation that reverses by the layered hexagonal structure, in μC/cm²", "methods_and_checks": ["DFT, from structures that the learned potential PET-MAD proposed. Each semilocal functional has its own relaxations, and any other method is a single point on those of r²SCAN+rVV10. A film is a bulk cell, strained from its own composition's stress-free wurtzite phase. The nearest checks against measurements follow, for r²SCAN+rVV10. The polarisation, against the remanent one of AlScN, AlBN, AlYN, AlGdN, GaScN and ZnMgO films: 7% off on 15 values (mark 10%); the changes are 37% off; 6 of 6 go the right way. This met our marks."], "members": [{"member": "-3%", "r²SCAN+rVV10": 123.4, "r²SCAN": 124.1, "PBEsol": 121.3, "LDA": 121.1}, {"member": "-2%", "r²SCAN+rVV10": 117.1, "r²SCAN": 118.2, "PBEsol": 114.7, "LDA": 113.8}, {"member": "-1%", "r²SCAN+rVV10": 110.2, "r²SCAN": 111.7, "PBEsol": 107.2, "LDA": 105.3}, {"member": "0%", "r²SCAN+rVV10": 102.4, "r²SCAN": 104.5, "PBEsol": 98.3, "LDA": 95.1}, {"member": "1%", "r²SCAN+rVV10": 93.4, "r²SCAN": 96.0, "PBEsol": 87.4, "LDA": 82.5}, {"member": "2%", "r²SCAN+rVV10": 82.7, "r²SCAN": 86.2, "PBEsol": 73.8, "LDA": 66.6}, {"member": "3%", "note": "The wurtzite phase isn't kept in LDA.", "r²SCAN+rVV10": 70.1, "r²SCAN": 74.6, "PBEsol": 52.1}], "agreement": {"margin": 0.3, "all methods": {"on_each_member's_sign": {"agree": 7, "disagree": 0}, "on_each_pair's_order": {"agree": 21, "disagree": 0}}, "r²SCAN against r²SCAN+rVV10": {"on_each_member's_sign": {"agree": 7, "disagree": 0}, "on_each_pair's_order": {"agree": 21, "disagree": 0}, "mean_difference": 2.29, "mean_absolute_difference_as_percent_of_the_mean_size": 2.3, "mean_absolute_difference_in_changes_between_members_as_percent_of_their_mean_size": 7.0}, "PBEsol against r²SCAN+rVV10": {"on_each_member's_sign": {"agree": 7, "disagree": 0}, "on_each_pair's_order": {"agree": 21, "disagree": 0}, "mean_difference": -6.36, "mean_absolute_difference_as_percent_of_the_mean_size": 6.4, "mean_absolute_difference_in_changes_between_members_as_percent_of_their_mean_size": 25.9}, "LDA against r²SCAN+rVV10": {"on_each_member's_sign": {"agree": 6, "disagree": 0}, "on_each_pair's_order": {"agree": 15, "disagree": 0}, "mean_difference": -7.47, "mean_absolute_difference_as_percent_of_the_mean_size": 7.1, "mean_absolute_difference_in_changes_between_members_as_percent_of_their_mean_size": 33.4}}}]}